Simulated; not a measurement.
{"formula": "ErMoO4Br", "space_group": "P-1", "property": "dielectric response", "method": {"name": "r²SCAN perturbation theory, at 0 K", "program": "our DFT code", "known_error": "In our tests against measurements, in r²SCAN, electronic permittivities under 5, in transition metals' compounds, were typically 10% off (4 crystals), and static ones under 20 were 4% off (85, mostly measured at room temperature); in oxides with 4f in the core, three electronic ones were within 7% and four static ones under 30 were 1 to 22% off."}, "notes": ["The indices and the reflectance, at normal incidence, hold well below the gap and above the vibrations, and the polarisability is by Clausius and Mossotti's relation. A single permittivity is a mean over directions, and the single index and the reflectance follow from the mean electronic permittivity. The principal indices are listed lowest first, and the birefringence is their spread.", "Tensors have x along a and y in the plane of a and b, and a Born tensor is that of the atom at its site's listed position, with a row for each direction of the field. An element's sites are numbered in the structure's order.", "The listed frequencies are harmonic, at Γ and transverse, with each degenerate set given once. Stability away from Γ wasn't calculated.", "The remaining notes are on the crystal's structure and ground state.", "Er is calculated as trivalent, with its 4f electrons held in the core, so their moment and levels are left out. Its PAW file is pslibrary's, regenerated with an added f projector that was set by agreement with VASP.", "The gap in r²SCAN is usually too narrow, but the 4f levels that are left out, above all Pr's and Tb's, can really lie inside a wide gap, and make the real one narrower still."], "caution": "The crystal's structure or ground state is in some doubt; see the notes after the results.", "structure": {"cell": {"a": 6.906, "b": 7.174, "c": 10.743, "alpha": 102.63, "beta": 107.96, "gamma": 95.22}, "sites": [["Er", "2i", 0.1217, 0.3353, 0.2341], ["Er", "2i", 0.1668, 0.0998, 0.7314], ["Mo", "2i", 0.2251, 0.817, 0.1335], ["Mo", "2i", 0.2713, 0.5849, 0.6264], ["O", "2i", 0.0898, 0.0095, 0.1841], ["O", "2i", 0.1483, 0.6289, 0.1988], ["O", "2i", 0.1562, 0.7781, 0.703], ["O", "2i", 0.1544, 0.7364, 0.9576], ["O", "2i", 0.1668, 0.5033, 0.4483], ["O", "2i", 0.2288, 0.393, 0.697], ["O", "2i", 0.463, 0.3458, 0.3318], ["O", "2i", 0.5071, 0.1088, 0.796], ["Br", "2i", 0.2363, -0.0072, 0.478], ["Br", "2i", 0.314, 0.2801, 0.0169]], "relaxed_in": "r²SCAN", "starting_structure": "a calculated one from the Materials Project"}, "values": {"static_permittivity": 9.94, "electronic_permittivity": 3.78, "ionic_permittivity": 6.16, "refractive_index": 1.95, "principal_refractive_indices": [1.897, 1.949, 1.989], "birefringence": 0.092, "reflectance_below_the_gap": 0.103, "electronic_polarisability_Å3_per_formula_unit": 14.0, "static_permittivity_tensor": [[9.62, -0.31, -0.12], [-0.31, 9.2, -0.13], [-0.12, -0.13, 11.0]], "electronic_permittivity_tensor": [[3.81, 0.02, 0.04], [0.02, 3.6, 0.04], [0.04, 0.04, 3.94]], "born_charges_e": [{"site": "Er1", "mean": 4.87, "tensor": [[4.54, 0.05, -0.05], [0.13, 4.66, 0.19], [0.02, 0.03, 5.41]]}, {"site": "Er2", "mean": 4.42, "tensor": [[4.62, 0.03, 0.02], [0.25, 4.3, 0.19], [0.15, 0.05, 4.33]]}, {"site": "Mo1", "mean": 4.53, "tensor": [[4.74, 0.08, 0.5], [-0.04, 4.33, 0], [0.04, 0.21, 4.51]]}, {"site": "Mo2", "mean": 4.64, "tensor": [[4.62, 0.04, 0.09], [0, 4.68, -0.07], [0.66, 0.08, 4.62]]}, {"site": "O1", "mean": -2.26, "tensor": [[-2.43, 0.71, 0.66], [0.92, -2.91, -0.56], [0.68, -0.45, -1.44]]}, {"site": "O2", "mean": -1.93, "tensor": [[-1.1, -0.44, 0.31], [-0.63, -3.5, 0.81], [0.31, 0.64, -1.18]]}, {"site": "O3", "mean": -2.36, "tensor": [[-2.51, 0.82, 0.79], [1.07, -3.04, -0.7], [0.8, -0.63, -1.51]]}, {"site": "O4", "mean": -1.85, "tensor": [[-1.01, -0.02, -0.52], [-0.01, -0.8, -0.14], [-0.43, -0.1, -3.74]]}, {"site": "O5", "mean": -1.95, "tensor": [[-1.09, 0.02, 0.1], [-0.07, -0.85, -0.28], [-0.11, -0.44, -3.93]]}, {"site": "O6", "mean": -1.91, "tensor": [[-0.9, -0.54, 0.17], [-0.75, -3.69, 1.01], [0.15, 0.91, -1.15]]}, {"site": "O7", "mean": -1.87, "tensor": [[-3.55, -0.38, -0.99], [-0.51, -0.82, -0.12], [-1.18, -0.11, -1.24]]}, {"site": "O8", "mean": -1.99, "tensor": [[-3.87, -0.35, -1.23], [-0.36, -0.81, -0.2], [-1.27, -0.18, -1.31]]}, {"site": "Br1", "mean": -1.17, "tensor": [[-1.09, -0.01, -0.09], [0.03, -0.81, -0.04], [-0.02, 0.07, -1.6]]}, {"site": "Br2", "mean": -1.16, "tensor": [[-0.96, -0.01, 0.23], [-0.02, -0.74, -0.09], [0.2, -0.07, -1.79]]}], "infrared_active_frequencies_cm-1": [38, 60, 73, 82, 89, 103, 105, 113, 127, 132, 136, 144, 159, 173, 178, 182, 199, 216, 232, 236, 249, 279, 294, 300, 320, 326, 336, 343, 356, 401, 419, 728, 783, 842, 856, 877, 943, 956, 958], "permittivity_that_each_adds": [0.29, 0.36, 0.04, 0.06, 0.04, 0.1, 0.28, 0.03, 0.68, 0.03, 1.17, 0.35, 0.0, 0.25, 0.55, 0.06, 0.24, 0.04, 0.15, 0.03, 0.04, 0.03, 0.01, 0.02, 0.01, 0.07, 0.03, 0.01, 0.05, 0.01, 0.17, 0.37, 0.03, 0.25, 0.01, 0.24, 0.01, 0.01, 0.01], "other_optical_frequencies_cm-1": [45, 48, 55, 60, 69, 81, 96, 104, 113, 114, 120, 128, 130, 144, 145, 150, 164, 173, 189, 197, 225, 227, 236, 242, 281, 294, 319, 325, 336, 339, 352, 376, 395, 428, 733, 777, 828, 850, 859, 896, 957, 967], "highest_polar_longitudinal_frequency_cm-1": 982}, "ground_state": {"method": "r²SCAN", "program": "our DFT code", "energy_above_hull_meV_per_atom": 0, "magnetic_order_without_4f_moments": "none"}, "notes_on_the_results": {"notes": ["Of the 6.16 that the ions add to the mean permittivity, 1.17 comes from the vibration at 136 cm⁻¹ (kinetic energy 44% Er, 29% Br and 19% O), 0.68 from that at 127 cm⁻¹ (32% Er, 30% Br, 27% O and 12% Mo) and 0.55 from that at 178 cm⁻¹ (37% Er, 32% Mo and 26% O). The lowest vibration that adds 0.1 or more is at 38 cm⁻¹ (71% Br, 14% Er and 11% O), and adds 0.29. The polar vibrations' mean frequency, weighted by what each adds and taken over inverse squares, is 108 cm⁻¹.", "The lowest optical vibration's kinetic energy is 71% Br, 14% Er and 11% O, and the highest one's 99% O.", "The structure's symmetry forbids piezoelectricity.", "The remaining notes are on the crystal's structure and ground state.", "Learned potentials relaxed some other structures of this formula and put them higher, and DFT didn't calculate them, so one may still be lower."]}, "run_times": {"this_property": ["Our DFT code, r²SCAN DFPT Γ-point phonons, permittivity and Born charges with their ground state (28 atoms, 40 k-points, 96-point k-mesh for the field's response in a reduced basis): 81 min on 16 vCPUs (Intel Xeon)."]}}